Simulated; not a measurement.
{"formula": "Rb3Ba2PuO6", "space_group": "C2/m", "property": "magnetic ground state among collinear orders", "method": {"name": "r²SCAN+U (U = 1 eV on Pu)", "program": "dft", "known_error": "Our tests don't give its error for the magnetic order of a compound of Np or Pu, and it can choose the wrong order, or give one to a crystal that really has none."}, "notes": ["The moments are spins alone, and a site's is that within a sphere whose radius is about 0.4 of its atom's shortest bond.", "A label such as O1 counts that element's sites, in the structure's order.", "The values with spin–orbit coupling rest on a further run, with no atom moved and the spins started along c. All the others leave it out. A small change in an actinide's spin doesn't show that the coupling matters little.", "The moments on plutonium are the spins alone, without the orbital moment, which opposes the spin and is usually as large or larger. The real moments on plutonium, and their order, may be quite different, or they may vanish."], "caution": "Some of these results are doubtful; see the notes after them.", "structure": {"cell": {"a": 6.602, "b": 11.428, "c": 6.831, "beta": 108.87}, "sites": [["Rb", "2a", 0, 0, 0], ["Rb", "4g", 0, 0.3361, 0], ["Ba", "4h", 0, 0.1668, 0.5], ["Pu", "2d", 0, 0.5, 0.5], ["O", "4i", 0.2869, 0, 0.6868], ["O", "8j", 0.2, 0.3625, 0.6866]], "relaxed_in": "r²SCAN+U (U = 1 eV on Pu)", "starting_structure": "a calculated one from the Alexandria database"}, "values": {"magnetic_order": "ferromagnetic", "kind_of_order_is_decided_in_this_method": false, "net_moment_μB_per_formula_unit": 3.0, "magnetisation_T": 0.14, "site_moments_μB": {"Pu": 2.84, "O1": -0.04, "O2": -0.04}, "with_spin_orbit": {"sizes_of_spin_moments_μB": {"Pu": 2.65}, "net_spin_moment_μB_per_formula_unit": 2.84}, "without_it_on_the_same_k_points": {"sizes_of_spin_moments_μB": {"Pu": 2.84}, "net_spin_moment_μB_per_formula_unit": 3.0}, "list_of_orders": [{"order": "parallel spins", "energy_meV_per_magnetic_atom": 0}, {"order": "spins opposed in none of the Pu–Pu pairs at 6.60 Å and all at 6.83 Å", "energy_meV_per_magnetic_atom": 0.0}, {"order": "spins opposed in 2/3 of the Pu–Pu pairs at 6.60 Å and all at 6.83 Å", "energy_meV_per_magnetic_atom": 0.0}, {"order": "spins opposed in 2/3 of the Pu–Pu pairs at 6.60 Å and none at 6.83 Å", "energy_meV_per_magnetic_atom": 0.1}]}, "ground_state": {"method": "r²SCAN+U", "program": "dft", "energy_above_hull_meV_per_atom": 0}, "notes_on_the_results": {"notes": ["By their coarse meshes of k-points, the list's energies can be several meV off.", "The lowest orders that were compared lie within 1 meV per magnetic atom of each other, so in this method the crystal would order only below about 10 K, if at all, unless other pairs of spins couple more strongly.", "The magnetic order is undecided, since the lowest states are too close to rank with confidence. One of them has opposed spins and no net moment, and the values are for another.", "This is the lowest state found from seven collinear starts. The list's distances and energies, per Pu, are from rougher runs with fewer k-points, on the structure relaxed from parallel spins. With the full k-points, and relaxed only where that promised a gain, the best other state lies within 0.1 meV per Pu of it. The gap depends on the order: in r²SCAN+U and on the same k-points, another state, with opposed spins and no net moment, has a gap that is 0.06 eV wider. The list leaves out the state without moments, which lies at +2174.", "The electrons with a U may settle in several states, and this is the lowest that a search found in this cell. A run that starts from free atoms' orbitals, with high parallel spins, ends instead in another insulating state. That lies 9 meV per atom above the lowest state that a search of the orbitals finds, with both on a starting guess that a learned potential had relaxed and DFT hadn't."]}}